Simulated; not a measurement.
{"formula": "NbB", "space_group": "Cmcm", "property": "core-level shift in X-ray photoemission", "of": {"line": "Nb 3d", "reference": "niobium, in space group 229"}, "method": {"name": "r²SCAN without spin–orbit coupling, with a core electron lifted to the Fermi level on one atom in a supercell of 48 atoms, and the valence electrons relaxed (ΔSCF). Our own script subtracts the reference crystal's result", "program": "VASP 6.6.1", "known_error": "In our tests on 43 lines of metals it missed the measured shifts by 0.3 eV on average, and Pd's and Pt's in intermetallics were about 0.6 too high."}, "notes": ["A positive shift is a higher binding energy than the reference's. The initial-state part is from the level's depth in the ground state, and the screening part is positive where the hole is screened less well than in the reference. Satellites, vibrations and surfaces are left out.", "The level's depth is from the crystal's own cell, and the screening part from two runs of the supercell with the same settings, with the hole and without. There the hole's atom is a species of its own, and the others may have softer PAW files.", "The reference was calculated at its measured structure."], "structure": {"cell": {"a": 3.299, "b": 8.744, "c": 3.166}, "sites": [["Nb", "4c", 0, 0.1453, 0.25], ["B", "4c", 0, 0.4417, 0.25]], "relaxed_in": "r²SCAN", "starting_structure": "a measured one from the Crystallography Open Database"}, "values": {"binding_energy_from_the_fermi_level_eV": 203.15, "binding_energy_shift_eV": 0.85, "initial_state_part_eV": 0.64, "screening_part_eV": 0.21, "counted_from": "the Fermi level", "reference_counted_from": "the Fermi level"}, "ground_state": {"method": "r²SCAN", "program": "our DFT code", "energy_above_hull_meV_per_atom": 0, "magnetic_order": "none"}, "run_times": {"this_property": ["VASP, r²SCAN ground state with its core levels, 2 runs: 19 s (1 atom, 23×23×23 k-mesh) and 81 s (4 atoms, 4,400 k-points) on 16 vCPUs (AMD EPYC).", "VASP, r²SCAN ΔSCF core-level binding energy from a ground state and a core-hole run, 2 runs: 4.2 min (48 atoms, 48 k-points) and 7.2 min (27 atoms, 4×4×4 k-mesh) on 16 vCPUs (AMD EPYC).", "Together these used 3.5 vCPU-hours.", "Its runs, timed or not, include those on its reference."]}}